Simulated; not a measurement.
{"formula": "YSbOSe2", "space_group": "P4/nmm", "property": "relaxed structure and formation energy", "method": {"name": "r²SCAN+rVV10", "program": "dft", "known_error": "On layered crystals in our tests, it missed measured formation enthalpies by 0.08 eV per atom and volumes by 1.9% on average. Its competing phases and elements may have used any of our builds. Put on one zero, their energies agreed within 0.13 meV per atom in nine of ten, but about one magnetic run in fifty ended in another state."}, "notes": ["A learned potential took the relaxation's first steps, and DFT finished it. No distortion of lower symmetry was looked for, except any that an order of spins or orbitals brings, so the crystal may be unstable against one.", "The values with spin–orbit coupling rest on a further run, with no atom moved. All the others leave it out.", "The hull is built from a list of measured and predicted phases of these elements, in the same method. Most of those were relaxed by a learned potential and then loosely by DFT, which in a few left the potential's cell as it was.", "In our tests the cohesive energies of 22 transition metals missed by 0.4 eV per atom on average, and a compound carries its elements' errors in proportion.", "A label such as Se1 counts that element's sites, in the structure's order.", "Our list of phases has no other structure of this formula, so none was compared.", "Its two gaps alone don't show whether spin–orbit coupling has inverted the bands."], "caution": "Some of these results are doubtful; see the notes after them.", "values": {"formation_energy_eV_per_atom": -1.853, "energy_above_hull_meV_per_atom": 26, "cohesive_energy_eV_per_atom": 4.93, "band_gap_eV": 0.0, "states_at_fermi_level_per_eV_per_atom": 0.01, "unenhanced_sommerfeld_coefficient_mJ_per_K2_per_mol_of_atoms": 0.02, "density_g_per_cm3": 5.72, "volume_Å3_per_atom": 22.31, "magnetic_order": "none", "formation_energy_with_spin_orbit_eV_per_atom": -1.85, "band_gap_with_spin_orbit_eV": 0.16, "dimensions_of_bonding": 2, "is_polar": false, "nearest_neighbours_Å": {"Y–O": 2.26, "Sb–Se": 2.55}, "neighbours": {"Y": "4 O at 2.26 Å and 4 Se at 3.19 Å [1 more Se at 3.73 Å]", "Sb": "5 Se (1 at 2.55 and 4 at 2.82 Å) [SbSe₅ square pyramid]", "O": "4 Y at 2.26 Å", "Se1": "4 Sb at 2.82 Å", "Se2": "1 Sb at 2.55 Å and 4 Y at 3.19 Å"}, "shortest_distances_of_other_pairs_Å": {"Y–Y": 3.55, "Sb–Sb": 3.95}, "lowest_mixture_of_other_formulas": [{"formula": "Sb2Se3", "space_group": "Pnma", "share_of_atoms": 0.5, "formation_energy_eV_per_atom": -0.289, "structure_is_from": "the Materials Project"}, {"formula": "Y2O2Se", "space_group": "P-3m1", "share_of_atoms": 0.5, "formation_energy_eV_per_atom": -3.469, "structure_is_from": "the Materials Project"}], "energy_above_that_mixture_meV_per_atom": 26}, "structure": {"origin_choice": 2, "cell": {"a": 3.947, "c": 14.319}, "sites": [["Y", "2c", 0.25, 0.25, 0.0765], ["Sb", "2c", 0.25, 0.25, 0.6382], ["O", "2a", 0.75, 0.25, 0], ["Se", "2c", 0.25, 0.25, 0.3907], ["Se", "2c", 0.25, 0.25, 0.816]], "relaxed_in": "r²SCAN+rVV10", "before_relaxation": {"source": "a guess, made by putting other elements into a structure that a learned potential had relaxed, and scaling its cell", "space_group": "P4/nmm", "origin_choice": 2, "cell": {"a": 4.021, "c": 14.501}, "sites": [["Y", "2c", 0.25, 0.25, 0.0839], ["Sb", "2c", 0.25, 0.25, 0.635], ["O", "2a", 0.75, 0.25, 0], ["Se", "2c", 0.25, 0.25, 0.3914], ["Se", "2c", 0.25, 0.25, 0.809]]}}, "notes_on_the_results": {"notes": ["The states at the Fermi level are averaged over about 0.1 eV. The mesh of k-points doesn't resolve so few, so they and the Sommerfeld coefficient are only rough.", "Through its 4 O and 4 Se, Y shares faces with 4 Y, edges with 4 Y, and corners with 4 Y and 4 Sb. Through its 5 Se, Sb shares edges with 4 Sb, and corners with 4 Y and 4 Sb (Sb–Se–Sb 163°).", "The strongest bonds, judged by their lengths, form layers, and the shortest contact between those is Sb–Se at 3.54 Å.", "The formation energy is relative to hcp Y (ferromagnetic in r²SCAN+rVV10, unlike the real metal; the moments lower that metal by about 40 meV per Y atom), rhombohedral Sb, O₂ molecules and trigonal Se.", "No moments survive from a start with parallel spins.", "Any gap is under 0.05 eV, as the valence and conduction bands touch or nearly do.", "Its bands, in r²SCAN+rVV10, touch or overlap only slightly, and that functional can close a real gap."]}, "run_times": {"relaxation_and_ground_state": ["The learned potential PET-MAD, first guess at the structure, which DFT may not use (10 atoms): 14 s on 4 vCPUs (AMD EPYC).", "r²SCAN+rVV10 single point, 2 runs (10 atoms): 15 s (256 k-points) and 21 s (36 k-points, spin-polarised) on 4 vCPUs (AMD EPYC).", "r²SCAN+rVV10 relaxation (10 atoms, 98 k-points, 7 steps): 26 s on 4 vCPUs (AMD EPYC).", "r²SCAN+rVV10 relaxation (10 atoms, 196 k-points, 2 steps): 10 s on 16 vCPUs (AMD EPYC).", "r²SCAN+rVV10 single point with band energies, 3 runs (10 atoms, 128 k-points): from 7 s (bands at 61 k-points) to 23 s (bands at 317 k-points) on 16 vCPUs (AMD EPYC), summing to 38 s.", "r²SCAN+rVV10 single point with band energies, 2 runs (10 atoms, 128 k-points): 16 s (bands at 45 k-points) and 17 s (bands at 25 k-points) on 4 vCPUs (AMD EPYC).", "r²SCAN+rVV10 single point with density of states (10 atoms, 98 k-points, 784-point k-mesh for the density of states): 10 s on 16 vCPUs (AMD EPYC).", "r²SCAN+rVV10+SOC single point with density of states (10 atoms, 98 k-points, 784-point k-mesh for the density of states): 22 s on 16 vCPUs (AMD EPYC).", "r²SCAN+rVV10+SOC single point with band energies, 2 runs (10 atoms, 98 k-points): 17 s (bands at 14 k-points) and 22 s (with a search for the band edges over many further k-points) on 16 vCPUs (AMD EPYC).", "Together these used 39 vCPU-minutes."]}}